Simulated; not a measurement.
{"formula": "Y6C3SeS2", "space_group": "C2/m", "property": "orbital make-up of the electronic states", "method": {"name": "r²SCAN, with Löwdin's projections of the states", "program": "our DFT code", "known_error": "In our tests on 61 crystals, our DFT code and VASP agreed within 0.05 eV on a centre and 1 point on a share nine times in ten, but another choice of orbitals often changes a share by 10 to 60% of itself, and typically moves a centre by 0.1 eV, or by 0.3 for an early metal's d and 0.7 for a metal's p."}, "notes": ["Our DFT code projects the states on free atoms' orbitals, made orthogonal by Löwdin's method, and our own script averages over energy, so counts and shares are approximate.", "A shell's centre is the mean energy of the middle 80% of its filled states, over all its element's atoms, and its marks are the means around their 10% and 90% points. Its count includes its share of the bonds, so a formally empty shell has one too.", "Energies are from the valence-band top, and states are counted down to −17 eV. A shell may have gaps between its marks, so its centre is a mean and needn't be a level. Weight in a distant band can pull a mark far out, and the centre too.", "The shares of the highest filled and the lowest empty state are means over any states that are degenerate with them. Those within 0.3 eV can differ, since a flatter band nearby can outweigh that state.", "The rest of the states lies in shells that aren't named, such as most elements' outer s, or in no orbital, as between the atoms. Most metals' empty p shells aren't projected on, so their neighbours' counts and shares take in part of that weight.", "The d shell of Y is wide enough to take in part of the neighbours' states, so its weight in the filled states can be too high.", "These states are calculated without spin–orbit coupling, which would split Se 4p."], "caution": "The crystal's structure or ground state is in some doubt; see the notes after the results.", "values": {"filled_shells": {"Y 4d": {"electrons_per_atom": 1.8, "centre_eV": null, "lower_mark_eV": null, "upper_mark_eV": -0.7}, "C 2p": {"electrons_per_atom": 3.4, "centre_eV": -1.01, "lower_mark_eV": -1.9, "upper_mark_eV": -0.6}, "Se 4p": {"electrons_per_atom": 4.7, "centre_eV": -3.39, "lower_mark_eV": -4.5, "upper_mark_eV": -1.8}, "S 3p": {"electrons_per_atom": 4.8, "centre_eV": -3.58, "lower_mark_eV": -4.6, "upper_mark_eV": -2.1}}, "shares_within_0.3_eV_of_the_valence_band_top_percent": {"C 2p": 53, "Y 4d": 23, "S 3p": 13, "Se 4p": 9, "the rest": 2}, "shares_within_0.3_eV_of_the_conduction_band_bottom_percent": {"Y 4d": 88, "C 2p": 6, "S 3p": 2, "Se 4p": 1, "the rest": 3}, "shares_of_the_highest_filled_state_percent": {"C 2p": 53, "S 3p": 16, "Y 4d": 15, "Se 4p": 14, "the rest": 2}, "shares_of_the_lowest_empty_state_percent": {"Y 4d": 97, "the rest": 3}}, "structure": {"cell": {"a": 16.783, "b": 3.737, "c": 7.743, "beta": 106.1}, "sites": [["Y", "4i", 0.1588, 0, 0.1048], ["Y", "4i", 0.1773, 0, 0.5625], ["Y", "4i", 0.4907, 0, 0.777], ["C", "2a", 0, 0, 0], ["C", "4i", 0.3325, 0, 0.6681], ["Se", "2c", 0, 0, 0.5], ["S", "4i", 0.3332, 0, 0.1664]], "relaxed_in": "r²SCAN", "starting_structure": "a calculated one from the Alexandria database"}, "ground_state": {"method": "r²SCAN", "program": "our DFT code", "energy_above_hull_meV_per_atom": 5, "magnetic_order": "none"}, "notes_on_the_results": {"notes": ["Part of Y 4d lies far down, among the s bands, which pull its lower mark down to −9.5 eV, and can pull its centre too, which comes out at −2.70 eV, so neither is given as a value.", "The remaining notes are on the crystal's structure and ground state.", "In r²SCAN, a gap as narrow as this crystal's is often half the real one, or less."]}, "run_times": {"this_property": ["Our DFT code, r²SCAN single point with density of states (12 atoms, 256 k-points, 1,800-point k-mesh for the density of states): 55 s on 16 vCPUs (AMD EPYC)."]}}